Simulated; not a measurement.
{"formula": "NiCN2", "space_group": "P6_3/mmc", "property": "dielectric response", "method": {"name": "r²SCAN finite displacements for the vibrations and the Born charges, by forces and Berry phases, and HSE06 perturbation theory for the electronic permittivity, at 0 K, in its magnetic order", "program": "dft", "known_error": "In our tests of this method on magnetic insulators in which HSE06 gave a value, most of them with a U, the electronic permittivity was typically 5% from the measured one (12 crystals, whose mean errors reached 10%), and the static one typically 7% (15, many measured at room temperature, whose mean errors reached 21%)."}, "notes": ["Perturbation theory here doesn't take r²SCAN with spin, so the electronic permittivity is HSE06's, on the same structure.", "The indices and the reflectance, at normal incidence, hold well below the gap and above the vibrations, and the polarisability is by Clausius and Mossotti's relation. A single permittivity is a mean over directions, and the single index and the reflectance follow from the mean electronic permittivity. The principal indices are listed lowest first, and the birefringence is their spread.", "Tensors have x along a and y in the plane of a and b, and a Born tensor is that of the atom at its site's listed position, with a row for each direction of the field.", "The listed frequencies are harmonic, at Γ and transverse, with each degenerate set given once. Stability away from Γ wasn't calculated.", "The remaining notes are on the crystal's structure and ground state.", "A non-collinear magnetic order, of which none was calculated, may be lower.", "r²SCAN can choose the wrong magnetic order, or give one to a crystal that really has none."], "caution": "The crystal's structure or ground state is in some doubt; see the notes after the results.", "structure": {"cell": {"a": 3.13, "c": 9.236}, "sites": [["Ni", "2a", 0, 0, 0], ["C", "2c", "1/3", "2/3", 0.25], ["N", "4f", "1/3", "2/3", 0.1172]], "relaxed_in": "r²SCAN", "starting_structure": "a measured one from the Crystallography Open Database"}, "values": {"static_permittivity": 10.4, "electronic_permittivity": 5.47, "ionic_permittivity": 4.95, "refractive_index": 2.34, "principal_refractive_indices": [1.929, 1.929, 2.997], "birefringence": 1.068, "reflectance_below_the_gap": 0.161, "electronic_polarisability_Å3_per_formula_unit": 5.6, "static_permittivity_tensor": [[5.75, 0, 0], [0, 5.75, 0], [0, 0, 19.8]], "electronic_permittivity_tensor": [[3.72, 0, 0], [0, 3.72, 0], [0, 0, 8.98]], "born_charges_e": [{"site": "Ni", "mean": 2.34, "tensor": [[1.84, 0, 0], [0, 1.84, 0], [0, 0, 3.35]]}, {"site": "C", "mean": 1.86, "tensor": [[-0.22, 0, 0], [0, -0.22, 0], [0, 0, 6.01]]}, {"site": "N", "mean": -2.1, "tensor": [[-0.81, 0, 0], [0, -0.81, 0], [0, 0, -4.68]]}], "infrared_active_frequencies_cm-1": [286, 308, 651, 2029], "permittivity_that_each_adds": [1.3, 3.02, 0.05, 0.57], "other_optical_frequencies_cm-1": [57, 247, 252, 279, 330, 379, 645, 1293, 1314, 2141], "highest_polar_longitudinal_frequency_cm-1": 2218}, "measured": ["Measured: highest zone-centre phonon 2040 cm⁻¹ (powder, infrared absorption in KBr)."], "ground_state": {"method": "r²SCAN", "program": "dft", "energy_above_hull_meV_per_atom": 48, "magnetic_order": "antiferromagnetic"}, "notes_on_the_results": {"notes": ["Of the 4.95 that the ions add to the mean permittivity, 3.02 comes from the vibration at 308 cm⁻¹ (kinetic energy 46% N, 40% Ni and 14% C), 1.30 from that at 286 cm⁻¹ (40% Ni, 32% N and 29% C) and 0.57 from that at 2029 cm⁻¹ (74% C and 26% N). The polar vibrations' mean frequency, weighted by what each adds and taken over inverse squares, is 321 cm⁻¹.", "The lowest optical vibration's kinetic energy is 70% Ni and 30% N, and the highest one's 71% C and 29% N.", "The structure's symmetry forbids piezoelectricity.", "For comparison, the crystal was relaxed again and calculated wholly in PBEsol, with a U of 6.2 eV on Ni. Its volume there is 1.7% larger. Its gap on the k-mesh is then 2.25 eV. That gives a mean electronic permittivity of 6.06 and a static one of 10.9, with the lowest vibration at 50 cm⁻¹. That relaxation, and any run in PBEsol with phonons or Berry phases, count in this record's times, but not in its values.", "The remaining notes are on the crystal's structure and ground state.", "Without a U, the gap in r²SCAN of a compound with moments on an open d shell can be several times too narrow."]}, "run_times": {"this_property": ["r²SCAN finite-difference Γ-point phonons with their ground state (8 atoms, 243 k-points, spin-polarised): 38 s on 16 vCPUs (AMD EPYC).", "r²SCAN single point with Berry-phase polarisation, 5 runs (8 atoms, 324 k-points, spin-polarised): 8 to 18 s each on 4 vCPUs (AMD EPYC), summing to 71 s.", "r²SCAN single point with Berry-phase polarisation (8 atoms, 324 k-points, spin-polarised): 10 s on 16 vCPUs (AMD EPYC).", "HSE06 single point (8 atoms, 72 k-points, spin-polarised): 10 s on 16 vCPUs (AMD EPYC).", "HSE06 DFPT permittivity and Born charges with their ground state (8 atoms, 72 k-points, further k-points of its own for the field's response, spin-polarised): 64 s on 16 vCPUs (AMD EPYC).", "PBEsol+U single point, 2 runs (8 atoms, spin-polarised): 5 s (192 k-points) and 9 s (576 k-points) on 4 vCPUs (AMD EPYC).", "PBEsol+U relaxation (8 atoms, 192 k-points, spin-polarised, 7 steps): 10 s on 4 vCPUs (AMD EPYC).", "PBEsol+U single point with band energies, 3 runs (8 atoms, 576 k-points, spin-polarised): from 10 s (bands at 63 k-points) to 14 s (bands at 123 k-points) on 4 vCPUs (AMD EPYC), summing to 34 s.", "PBEsol+U DFPT Γ-point phonons, permittivity and Born charges with their ground state (8 atoms, 243 k-points, further k-points of its own for the field's response, spin-polarised): 23 s on 16 vCPUs (AMD EPYC).", "Together these used 47 vCPU-minutes."]}}